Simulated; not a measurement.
{"formula": "NH4BeCl3", "space_group": "P1", "property": "Bader charges", "method": {"name": "r²SCAN+rVV10, with Bader's analysis of the density", "program": "our DFT code", "known_error": "In our tests on over 100 crystals, our DFT code's and VASP's mean charges of an element differed by 0.01 e in the median, and by about 0.3 e at most, in perchlorates, where our DFT code's match a calculation with all the electrons."}, "notes": ["Sites are numbered by element in the order of the structure's list, and are given only where an element's atoms differ by 0.05 e or more.", "A Bader charge is not an oxidation state: in a salt it's usually smaller, and in an alloy it also counts how the atoms share the space.", "Our own script averages the atoms' charges, and gives any maximum of the density on a bond between two like atoms of a non-metal or metalloid to those atoms.", "The remaining notes are on the crystal's structure and ground state.", "The gap in r²SCAN+rVV10 is typically 20 to 30% too narrow, by our tests."], "caution": "The crystal's structure or ground state is in some doubt; see the notes after the results.", "values": {"mean_charges_e": {"N": -1.14, "H": 0.49, "Be": 1.72, "Cl": -0.85}, "charges_of_unlike_sites_e": {"Cl1": -0.83, "Cl2": -0.88, "Cl3": -0.86, "Cl4": -0.88, "Cl5": -0.83, "Cl6": -0.83, "Cl7": -0.82, "Cl8": -0.88, "Cl9": -0.87, "Cl10": -0.84, "Cl11": -0.84, "Cl12": -0.84}, "mean_basin_volumes_Å3": {"N": 15.5, "H": 3.1, "Be": 1.8, "Cl": 30.9}}, "structure": {"cell": {"a": 5.727, "b": 7.334, "c": 11.663, "alpha": 89.32, "beta": 87.02, "gamma": 89.42}, "sites": [["N", "1a", 0, 0, 0], ["N", "1a", -0.1045, 0.4741, 0.4881], ["N", "1a", 0.4567, 0.9618, 0.2712], ["N", "1a", 0.4401, 0.488, 0.7872], ["H", "1a", -0.0155, 0.9306, 0.0771], ["H", "1a", 0.1449, 0.0805, -0.0003], ["H", "1a", 0.3152, 1.0477, 0.2772], ["H", "1a", 0.0294, 0.5664, 0.4847], ["H", "1a", -0.0984, 0.3983, 0.4141], ["H", "1a", 0.4335, 0.8614, 0.3327], ["H", "1a", 0.606, 1.0349, 0.2842], ["H", "1a", 0.4309, 0.5781, 0.7197], ["H", "1a", 0.4695, 0.9043, 0.1913], ["H", "1a", 0.4289, 0.5605, 0.8626], ["H", "1a", 0.3032, 0.3987, 0.7853], ["H", "1a", 0.5954, 0.4159, 0.782], ["H", "1a", 0.852, 0.0789, -0.0095], ["H", "1a", 0.9141, 0.3874, 0.5568], ["H", "1a", 0.7383, 0.5431, 0.4957], ["H", "1a", 1.0174, -0.092, 0.9338], ["Be", "1a", -0.1649, 0.989, 0.7083], ["Be", "1a", 0.2053, 0.6079, 0.135], ["Be", "1a", 0.4928, 0.9796, 0.5655], ["Be", "1a", 0.7065, 0.3555, 0.1399], ["Cl", "1a", 0.4174, 0.7424, 0.0211], ["Cl", "1a", 0.4443, 0.4813, 0.2392], ["Cl", "1a", 0.3714, 0.2032, 0.4956], ["Cl", "1a", 0.4762, 0.9924, 0.7416], ["Cl", "1a", 0.3895, 0.7275, 0.5176], ["Cl", "1a", 0.5265, 0.2141, 0.0275], ["Cl", "1a", 0.8939, 0.2181, 0.2554], ["Cl", "1a", 0.9699, 0.4763, 0.0364], ["Cl", "1a", 0.8522, 0.9734, 0.5324], ["Cl", "1a", 0.9441, 0.2375, 0.7553], ["Cl", "1a", 0.9562, 0.7601, 0.7758], ["Cl", "1a", 0.9987, 0.7536, 0.2432]], "relaxed_in": "r²SCAN+rVV10", "starting_structure": "a calculated one from the Alexandria database"}, "ground_state": {"method": "r²SCAN+rVV10", "program": "our DFT code", "energy_above_hull_meV_per_atom": 13, "magnetic_order": "none"}, "notes_on_the_results": {"notes": ["The remaining notes are on the crystal's structure and ground state.", "The crystal's relaxation moved far from the starting structure."]}, "run_times": {"this_property": ["Our DFT code, r²SCAN+rVV10 single point with Bader charges (36 atoms, 96 k-points): 44 s on 16 vCPUs (Intel Xeon)."]}}